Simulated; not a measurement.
{"formula": "BaGa2Ge2O8", "space_group": "P2_1/c", "property": "point defect", "of": {"defect": "Mg on Ga's site", "site": ["Ga", "4e", 0.4328, 0.0798, 0.7288]}, "method": {"name": "HSE06 supercell at one k-point, with the atoms held where r²SCAN left them after a search in PBEsol, and corrected for its size", "program": "VASP 6.6.1, with our DFT code for the band gap and the permittivities, and pydefect 0.10.1 for the correction", "known_error": "Only two deep acceptors' levels were checked, which were 0.06 and 0.13 eV deeper than measured; it binds localised holes less deeply than our study in r²SCAN, by up to 2 eV in the widest gaps."}, "notes": ["Each charge's spin was chosen at a k-point that splits degenerate levels, and in PBEsol unless another came close there, so a higher one may be the true one. Only the nearest neighbours are listed, so longer bonds may be left out.", "The remaining notes are on the crystal's structure and ground state.", "The gap in r²SCAN is typically 20 to 30% too narrow, by our tests."], "caution": "Some of these results are doubtful; see the notes after them.", "structure": {"cell": {"a": 8.794, "b": 9.954, "c": 9.372, "beta": 90.32}, "sites": [["Ba", "4e", 0.2499, 0.0879, 0.1087], ["Ga", "4e", 0.0712, 0.6919, 0.0615], ["Ga", "4e", 0.4328, 0.0798, 0.7288], ["Ge", "4e", 0.0628, 0.0835, 0.7355], ["Ge", "4e", 0.4386, 0.6961, 0.065], ["O", "4e", 0.006, 0.0771, 0.3027], ["O", "4e", 0.0587, 0.6336, 0.6257], ["O", "4e", 0.0629, 0.1916, 0.5898], ["O", "4e", 0.2447, 0.0879, 0.8137], ["O", "4e", 0.2609, 0.6433, 0.0065], ["O", "4e", 0.4297, 0.1906, 0.5746], ["O", "4e", 0.4411, 0.6363, 0.624], ["O", "4e", 0.4928, 0.0896, 0.2992]], "relaxed_in": "r²SCAN", "starting_structure": "a measured one from the Crystallography Open Database"}, "values": {"host_band_gap_eV": 5.32, "stable_charges": null, "transition_levels": [{"charges": "+1/0", "above_valence_band_eV": null, "below_conduction_band_eV": null}, {"charges": "0/-1", "above_valence_band_eV": 1.25, "below_conduction_band_eV": 4.08}]}, "ground_state": {"method": "r²SCAN", "program": "our DFT code", "energy_above_hull_meV_per_atom": 0, "magnetic_order": "none"}, "notes_on_the_results": {"notes": ["Charges from +1 to −1 were calculated, in a supercell of 104 atoms whose images lie 12.8 Å apart. There, at one mean-value k-point, away from Γ, VASP relaxed ten defect structures with PBEsol, and then, with r²SCAN, the best at each charge that the defect held. A relaxation stops, often at its first step in the second functional, once it is predicted to gain under 4 meV more in the first or 8 meV in the second, and that gain is counted. One that runs out of steps may have up to 50 meV left. The size correction (after Kumagai and Oba) uses a static permittivity of 7.1 to 7.3 by axis. Of two sites it is on the one that is lowest at a charge of −1, by 0.07 eV in PBEsol. Its other charges were started only there, and on another site its levels may differ.", "VASP then ran HSE06 on three of the defect's structures and on the perfect cell, with the atoms held. Those are the states that were stable in r²SCAN or might become so, and the hybrid hasn't tested any other charge. The valence-band top is the perfect cell's highest level, moved by r²SCAN's step from its k-point to the true top, and the gap of 5.3 eV is HSE06's by our DFT code.", "The study in r²SCAN has these doubts. At a charge of +1, but for the move of the valence-band top to HSE06's, holes are bound hardly more deeply than in the perfect crystal, if at all, and may lie on the host. So that charge isn't counted. By this method a hole also traps itself in the perfect crystal, by 0.92 eV, so no more than the rest of its depth binds it to the defect. Whether a charge more positive than 0 is stable isn't known, since that turns on an energy that this method can't give. The hybrid ran only on its structures, so a level beside a charge of +1 isn't settled here either.", "As the Fermi level rises through the gap, the defect's charge seems to go from +1 to 0, then −1. (+1/0) isn't settled, and came out 0.24 eV above the valence-band top and 5.08 eV below the conduction-band bottom. (0/−1) lies 1.25 eV above the valence-band top and 4.08 eV below the conduction-band bottom.", "Counting from the valence-band top, the study from r²SCAN's energies, in the same gap, has (+1/0) unsettled at 0.06 eV; (0/−1) at 2.06 eV. That study's energy at a charge of 0 isn't plain r²SCAN's, whose self-interaction tends to spread a carrier. The trapped hole's energy is taken from its orbital, as calculated in the same structure without that carrier. Not all of that study's levels are settled.", "At a charge of −1, it has 4 O at 1.90 to 1.94 Å, where Ga had 4 O at 1.82 to 1.85 Å. At a charge of 0, with one unpaired electron and 82% of the atoms' spin on one O, it has 4 O at 1.89 to 2.01 Å, where Ga had 4 O at 1.82 to 1.85 Å. At a charge of +1, with two unpaired electrons and 65% of the atoms' spin on two O, it has 4 O at 1.90 to 1.96 Å, where Ga had 4 O at 1.82 to 1.85 Å.", "At a charge of +1, HSE06 leaves a force of 1.9 eV/Å, net of any in the perfect cell, on an atom, so that state might gain up to some tenths of an eV by relaxing. With self-interaction taken out, the study in r²SCAN traps a hole 2.06 eV from the valence-band top, at a charge of 0. Methods can differ by half an eV or more on such a carrier, even on one structure.", "HSE06 often makes so wide a gap too narrow, by a few tenths of an eV or, in the widest, by over 2 eV, so levels may lie further from one edge or both than is given, and one just inside the true gap may be missed.", "The remaining notes are on the crystal's structure and ground state.", "An estimate puts this formula's other structure higher. It rests on a stored DFT result in our DFT code's r²SCAN+rVV10, shifted by a fit to the scale of our DFT code's r²SCAN. Only the shift depends on a structure that a learned potential relaxed."]}, "run_times": {"this_property": ["Our DFT code, r²SCAN single point (52 atoms, 16 k-points): 18 s on 16 vCPUs (AMD EPYC).", "Our DFT code, HSE06 single point with band energies (52 atoms, 8 k-points, bands at 1 k-point): 3.6 min on 32 vCPUs (AMD EPYC).", "Our DFT code, r²SCAN single point with band energies (52 atoms, 24 k-points, bands at 4 k-points): 23 s on 16 vCPUs (AMD EPYC).", "Our DFT code, r²SCAN DFPT Γ-point phonons, permittivity and Born charges with their ground state (52 atoms, 16 k-points, further k-points of its own for the field's response): 4.8 min on 16 vCPUs (AMD EPYC).", "pydefect, finite-size charge corrections, 18 runs: 2 to 3 s each on 4 vCPUs (AMD EPYC), summing to 45 s.", "Its runs, timed or not, include those on the perfect crystal, and the semilocal search for the defect's structures."]}}